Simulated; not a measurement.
{"formula": "Cu2Br13", "space_group": "P-1", "property": "relaxed structure and formation energy", "method": {"name": "r²SCAN+rVV10", "program": "dft", "known_error": "On layered crystals in our tests, it missed measured formation enthalpies by 0.08 eV per atom and volumes by 1.9% on average. Its competing phases and elements may have used any of our builds. Put on one zero, their energies agreed within 0.13 meV per atom in nine of ten, but about one magnetic run in fifty ended in another state."}, "notes": ["The hull is built from a list of measured and predicted phases of these elements, in the same method. Most of those were relaxed by a learned potential and then loosely by DFT, which in a few left the potential's cell as it was.", "In our tests the cohesive energies of 22 transition metals missed by 0.4 eV per atom on average, and a compound carries its elements' errors in proportion.", "A label such as Br1 counts that element's sites, in the structure's order.", "The formation energy is relative to fcc Cu and solid Br₂.", "Its gap is called direct or indirect in the zone of the magnetic cell, which is twice as large as the crystal's primitive cell and folds its bands.", "r²SCAN+rVV10 can choose the wrong magnetic order, or give one to a crystal that really has none."], "caution": "Some of these results are doubtful; see the notes after them.", "values": {"formation_energy_eV_per_atom": -0.098, "energy_above_hull_meV_per_atom": 71, "cohesive_energy_eV_per_atom": 1.93, "band_gap_eV": 0.13, "gap_is_direct": false, "least_direct_gap_eV": 0.14, "density_g_per_cm3": 4.22, "volume_Å3_per_atom": 30.57, "magnetic_order": "antiferromagnetic", "kind_of_order_is_decided_in_this_method": false, "net_moment_μB_per_formula_unit": 0.0, "dimensions_of_bonding": 2, "is_polar": false, "nearest_neighbours_Å": {"Cu–Br": 2.35, "Br–Br": 2.43}, "neighbours": {"Cu": "4 Br at 2.35 to 2.53 Å [CuBr₄, with angles of 94 to 141°]", "Br1 and Br3": "2 Br at 2.44 to 2.69 Å (177 to 180° apart)", "Br2 and Br4": "1 Cu at 2.35 to 2.41 Å and 1 Br at 2.44 to 2.55 Å (Cu–Br–Br 102 to 112°)", "Br5": "2 Br at 2.43 and 2.69 Å (97° apart)", "Br6": "2 Cu at 2.37 and 2.53 Å and 1 Br at 2.74 Å", "Br7": "2 Br at 2.43 and 2.74 Å (176° apart)"}, "shortest_distances_of_other_pairs_Å": {"Cu–Cu": 3.35}, "lowest_mixture_of_other_formulas": [{"formula": "Br2", "share_of_atoms": 0.6}, {"formula": "CuBr2", "space_group": "C2/m", "share_of_atoms": 0.4, "formation_energy_eV_per_atom": -0.422, "structure_is_from": "the Materials Project"}], "energy_above_that_mixture_meV_per_atom": 71}, "structure": {"cell": {"a": 8.097, "b": 7.576, "c": 7.872, "alpha": 100.2, "beta": 94.54, "gamma": 103.5}, "sites": [["Cu", "2i", 0.3237, 0.951, 0.3566], ["Br", "1a", 0, 0, 0], ["Br", "2i", 0.113, 0.113, 0.3229], ["Br", "2i", 0.1109, 0.4567, 0.7198], ["Br", "2i", 0.1933, 0.6256, 0.2483], ["Br", "2i", 0.4465, 0.5656, 0.6921], ["Br", "2i", 0.3877, 0.0375, 0.6853], ["Br", "2i", 0.5349, 0.7501, -0.0147]], "relaxed_in": "r²SCAN+rVV10", "before_relaxation": {"source": "a calculated one from the Alexandria database", "space_group": "P-1", "cell": {"a": 8.268, "b": 8.744, "c": 9.648, "alpha": 104.94, "beta": 106.66, "gamma": 96.54}, "sites": [["Cu", "2i", 0.2944, 0.9123, 0.3499], ["Br", "1a", 0, 0, 0], ["Br", "2i", 0.0706, 0.0502, 0.2879], ["Br", "2i", 0.0855, 0.4775, 0.7225], ["Br", "2i", 0.229, 0.634, 0.3305], ["Br", "2i", 0.4039, 0.6113, 0.7746], ["Br", "2i", 0.4196, 0.054, 0.6592], ["Br", "2i", 0.4958, 0.7717, 0.0491]]}}, "notes_on_the_results": {"notes": ["DFT reaches this structure both by itself and after a learned potential has taken the relaxation's first steps. No distortion of lower symmetry was looked for, except any that an order of spins or orbitals brings, so the crystal may be unstable against one.", "The crystal's relaxation moved far from the starting structure.", "Through its 4 Br, Cu shares an edge with 1 Cu.", "The strongest bonds, judged by their lengths, form layers, and the shortest contact between those is Br–Br at 3.26 Å.", "The magnetic order is undecided, since the lowest states are too close to rank with confidence.", "In r²SCAN+rVV10, a gap as narrow as this crystal's is often half the real one, or less."]}, "run_times": {"relaxation_and_ground_state": ["The learned potential PET-MAD, first guess at the structure, which DFT may not use (15 atoms): 15 s on 4 vCPUs (AMD EPYC).", "r²SCAN+rVV10 single point, 33 runs: from 13 s (15 atoms, 3×3×3 k-mesh, spin-polarised) to 2.2 min (30 atoms, 36 k-points, spin-polarised, light settings) on 16 vCPUs, summing to 17 min.", "r²SCAN+rVV10 relaxation, 7 runs (spin-polarised): from 27 s (15 atoms, 48 k-points, 2 steps) to 1.9 min (15 atoms, 240 k-points, 2 steps) on 16 vCPUs, summing to 7.4 min.", "r²SCAN+rVV10 single point with band energies, 2 runs (30 atoms, 120 k-points, spin-polarised): 3.1 min (bands at 44 k-points) and 4.5 min (bands at 108 k-points) on 16 vCPUs (Intel Xeon).", "Together these used 8.4 vCPU-hours."]}}